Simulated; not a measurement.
{"formula": "PtGaSi", "space_group": "P4/nmm", "property": "orbital make-up of the electronic states", "method": {"name": "r²SCAN, with Löwdin's projections of the states", "program": "our DFT code", "known_error": "In our tests on 61 crystals, our DFT code and VASP agreed within 0.05 eV on a centre and 1 point on a share nine times in ten, but another choice of orbitals often changes a share by 10 to 60% of itself, and typically moves a centre by 0.1 eV, or by 0.3 for an early metal's d and 0.7 for a metal's p."}, "notes": ["Our DFT code projects the states on free atoms' orbitals, made orthogonal by Löwdin's method, and our own script averages over energy, so counts and shares are approximate.", "A shell's centre is the mean energy of the middle 80% of its filled states, over all its element's atoms, and its marks are the means around their 10% and 90% points. Its count includes its share of the bonds, so a formally empty shell has one too.", "Energies are from the Fermi level, and states are counted down to −12 eV, or −17 for Ga 4s, Ga 4p and Si 3p. A shell may have gaps between its marks, so its centre is a mean and needn't be a level. Weight in a distant band can pull a mark far out, and the centre too.", "Densities of states are of both spins, and are converged to about 5%, except beside narrow peaks and in dips. Those at the Fermi level are averaged over about 0.1 eV, so beside a steep edge they take in its tail.", "The rest of the states lies in shells that aren't named, such as most elements' outer s, or in no orbital, as between the atoms. Most metals' empty p shells aren't projected on, so their neighbours' counts and shares take in part of that weight.", "These states are calculated without spin–orbit coupling, which would split Pt 5d."], "structure": {"origin_choice": 2, "cell": {"a": 4.106, "c": 5.917}, "sites": [["Pt", "2c", 0.25, 0.25, 0.2768], ["Ga", "2a", 0.75, 0.25, 0], ["Si", "2b", 0.75, 0.25, 0.5]], "relaxed_in": "r²SCAN", "starting_structure": "a calculated one from the Alexandria database"}, "values": {"filled_shells": {"Pt 5d": {"electrons_per_atom": 8.9, "centre_eV": -4.76, "lower_mark_eV": -7.0, "upper_mark_eV": -2.7}, "Ga 4s": {"electrons_per_atom": 1.1, "centre_eV": -6.76, "lower_mark_eV": -9.9, "upper_mark_eV": -1.6}, "Ga 4p": {"electrons_per_atom": 2.1, "centre_eV": -3.97, "lower_mark_eV": -9.1, "upper_mark_eV": -0.6}, "Si 3p": {"electrons_per_atom": 2.6, "centre_eV": -4.68, "lower_mark_eV": -8.9, "upper_mark_eV": -0.8}}, "states_at_the_fermi_level_per_eV_per_atom": 0.33, "mean_states_per_eV_per_atom_in_ranges_from_the_fermi_level": {"−1.5 to 0 eV": 0.38, "−0.3 to 0 eV": 0.37, "0 to 0.3 eV": 0.29, "0 to 1.5 eV": 0.21}, "shares_at_the_fermi_level_percent": {"Ga 4p": 32, "Si 3p": 29, "Pt 5d": 16, "Ga 4s": 7, "the rest": 16}, "states_at_the_fermi_level_per_eV_per_atom_of_its_element": {"Pt 5d": 0.16, "Ga 4s": 0.072, "Ga 4p": 0.31, "Si 3p": 0.28}}, "ground_state": {"method": "r²SCAN", "program": "our DFT code", "energy_above_hull_meV_per_atom": 0, "magnetic_order": "none"}, "notes_on_the_results": {"notes": ["Within 1.5 eV of the Fermi level the density of states, per eV and atom and averaged over about 0.1 eV, is highest (0.44) at the lower end of that range. Within 1.5 eV of the Fermi level it is lowest (0.16) at +1.20 eV.", "The remaining notes are on the crystal's structure and ground state.", "The crystal's relaxation began in space group C2/m with 6 atoms in the primitive cell, and ended within 0.03 Å of the higher symmetry of space group P4/nmm."]}, "run_times": {"this_property": ["Our DFT code, r²SCAN single point with density of states (6 atoms, 486 k-points, 2,816-point k-mesh for the density of states): 19 s on 16 vCPUs (AMD EPYC)."]}}